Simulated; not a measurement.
{"step": "Hf(N(CH3)2)3(Cp)* → Hf(N(CH3)2)2(Cp)* + N(CH3)2*", "abbreviations": {"Cp": "cyclopentadienyl, C5H5"}, "face": "HfN(100)", "about": "Part of a network of reactions for the thermal atomic layer deposition of HfN on itself. The slab was cut from the crystal at rev-vdW-DF2's lattice (a = 4.529 Å), and is 6.9 Å thick, with its lowest 50% of atoms held and Hf and N outermost. In rev-vdW-DF2 it had the lowest surface energy of 6 endings with the film's own formula, of 6 low-index faces that aren't polar, each in its smallest cell. In rev-vdW-DF2's tests of this slab with Cl, CO and an adatom, a finer k-mesh than the energies' moved an energy of adsorption by up to 0.02 eV (1.1%), a wider cell (where the site was the same) by 0.01 eV (0.6%), and more held layers by 0.07 eV (3.0%), where the percentages are of those energies' mean size. Its low work function can bring the program's warning of density in the vacuum, but 7.5 Å more vacuum moved the energies of NH₃, NH₂ and Br by at most 0.001 eV (0.1% of their binding). Vibrations are taken on a rigid slab, so by the reduced mass the stretch of a bond to one of its N, other than H's, can be a quarter or more too low.", "method": "Plane-wave PAW DFT in our DFT code. rev-vdW-DF2 made the structures and vibrations, from starts that learned potentials proposed, and r²SCAN+rVV10, optB88-vdW and RPBE are single points on those structures. optB88-vdW is close kin to rev-vdW-DF2, so their agreement shows little, and RPBE has no dispersion, so it binds large fragments too weakly. A star marks what is adsorbed. Each fragment is alone in its cell on a clean face, where a film that grows is crowded and rough. Energies are electronic, with no zero-point energy unless they say so. The slab is Hf60N60, with its lowest 60 atoms held, in a cell of 1.54 nm² by 25 Å, with a dipole correction. Its k-mesh is 2×2 shifted for structures and 3×3 shifted for energies, which are extrapolated from a Gaussian smearing of 0.2 eV. Each energy had a search for lower electronic states. rev-vdW-DF2's also tested for a magnet, and the other methods have spin only where it found one. Wavenumbers are with the slab held still, so by the reduced mass the stretch of a bond to one of its atoms is too low, by up to about half where that atom is much the lighter. Reactants and products are each at their lowest found, and apart, from runs that aren't among those timed here. For a metal complex that any cycle doses, a whole silane, H2, O2, O3 and N2O, that is only among the forms in which it lands from the gas. Free molecules and solids were relaxed in rev-vdW-DF2 too, in cells and meshes of their own, and each method has one cutoff for them and the slab. Atoms count as bonded within 1.22 times the sum of their covalent radii plus 0.1 Å, and hollows of different stacking aren't told apart.", "search": "The learned potential PET-MAD began 18 scans and 40 guesses with the bonds half made, and refined the lowest, which it also tried at 24 other places. Another learned potential climbed from 32 copies of the lowest tops. DFT tried 2 of the lowest paths, and a lower one may exist. Moves between sites and conformers are taken to be faster than the step. One calculator jumped between all these structures, which is the likely cause of any warning on its trajectory's energy.", "known_errors": ["Against 15 barriers of small molecules on Ru, Rh, Ir and NiAl, derived from measurements (three are those of functionals that match molecular beams, one of them RPBE), the mean absolute error was 0.41 eV (46% of the mean size) in rev-vdW-DF2, 0.50 (55%) in r²SCAN+rVV10, 0.35 (39%) in optB88-vdW and 0.16 (18%) in RPBE. On average rev-vdW-DF2 put the 7 from the gas 0.56 eV (77%) too low, the 5 splittings on the surface 0.29 eV (31%) too low and the 3 recombinations 0.28 eV (22%) too high. In rev-vdW-DF2, 29 differences between them of over 0.2 eV (0.87 on average) were 58% off, and 86% had the right sign. So rev-vdW-DF2 missed our pass mark (0.2 eV and 25%, with differences under 50% off and 85% right in sign). RPBE met it. Trends between faces are barely tested. No measured case had a halogen, a precursor or a large ligand, or was on Mo or a silicide.", "In all 26 whole reactions that were checked against tabulated enthalpies (of metal halides, carbonyls and RuO₄), all four methods put the way from the gaseous precursor to the film too far uphill, by a mean 1.6 to 1.9 eV a molecule (47% to 57% of the mean size). Their spread doesn't show this error, and how it's shared among the steps is unknown.", "A random 162 steps were searched again on PET-MAD alone, about three times as hard and from another seed. In rev-vdW-DF2 its top was over 0.1 eV lower (about 14% of a typical barrier) in 24, and that much higher in 11. Only 10 of the lower ones were converged saddles that lead to the products, and those were at most 0.5 eV lower.", "As a test of the program alone, VASP made r²SCAN+rVV10 single points on the same structures for 1099 steps of smaller fragments without spin. Its barriers differed from our DFT code's by a mean 0.004 eV (0.6% of their mean size), and by at most 0.03."], "outcome": "On the lowest proposed path DFT couldn't converge this step's saddle, so the barrier is only an estimate, which may be too high or too low. The top is no stationary point: DFT relaxed it with its reacting coordinates held where PET-MAD's path was highest, and with springs on any other bond within the adsorbate that was about to part. ", "reaction_energy_eV": {"rev-vdW-DF2": -0.96, "r²SCAN+rVV10": -1.02, "optB88-vdW": -0.97, "RPBE": -1.52, "range": "0.56 eV, 50% of their mean size (0.06 eV without RPBE)", "signs": "agree"}, "in_rev-vdW-DF2": {"apart": {"Hf(N(CH3)2)3(Cp)*": "Hf to 4 Hf and 1 N; N to 1 Hf (×3)", "Hf(N(CH3)2)2(Cp)*": "Hf to 4 Hf and 1 N; N to 1 Hf (×2)", "N(CH3)2*": "N to 1 Hf"}, "at_the_top": {"bonds_to_the_slab_Å": {"Hf1–N(s)": [2.35], "Hf1–Hf(s)": [3.29, 3.4, 3.46, 3.58], "N6–Hf(s)": [2.29], "N15–Hf(s)": [2.29], "N24–Hf(s)": [2.25]}, "own_bonds_Å": {"Hf1–N6": 2.32, "C2–N6": 1.47, "N6–C7": 1.47, "Hf1–N15": 2.39, "C11–N15": 1.47, "N15–C16": 1.48, "Hf1–N24": 2.64, "C20–N24": 1.47, "N24–C25": 1.46, "Hf1–C29": 2.58, "Hf1–C31": 2.59, "C29–C31": 1.41, "Hf1–C33": 2.59, "C31–C33": 1.42, "Hf1–C35": 2.61, "C33–C35": 1.42, "Hf1–C37": 2.62, "C29–C37": 1.42, "C35–C37": 1.41}, "bader_charge_e": -0.81, "bader_charges_e": {"Hf1": 1.9, "C2": 0.29, "N6": -1.19, "C7": 0.3, "C11": 0.32, "N15": -1.19, "C16": 0.3, "C20": 0.31, "N24": -1.18, "C25": 0.34, "C29": -0.17, "C31": -0.14, "C33": -0.15, "C35": -0.14, "C37": -0.12}, "work_function_eV": {"clean": 2.87, "with_it": 2.73}, "d_band_centre_of_the_bonded_atoms_when_clean_eV": 1.44, "largest_move_of_a_slab_atom_Å": 0.22, "wavenumbers_cm-1": "43i 54 59 73 85 96 103 117 128 144 160 170 177 194 203 211 226 231 242 247 259 262 278 288 290 298 330 339 386 432 444 469 479 491 501 522 585 589 764 780 801 834 837 881 882 893 894 900 993 1001 1004 1010 1025 1043 1049 1054 1060 1065 1071 1072 1081 1102 1105 1108 1144 1174 1176 1186 1251 1340 1350 1355 1369 1376 1377 1381 1389 1401 1406 1408 1418 1420 1430 1435 1438 1442 1445 1446 1456 1462 1475 2598 2685 2780 2784 2854 2879 2884 2891 2894 2902 2907 2927 2959 2960 2997 2998 3096 3119 3139 3147 3154 3175 3209"}}, "notes": ["Whatever has over nine atoms other than H is in a wider cell than the rest. Each energy is taken against its own cell's clean slab.", "In RPBE the reactant lies above the free molecule at this structure, so that method's rates here mean little."], "run_times": ["a search for a fragment's poses with the learned potential PET-MAD (158 atoms): 2,225 s on 16 vCPUs (AMD EPYC).", "a search for a step's saddles with the learned potential PET-MAD (158 atoms): 4,326 s on 16 vCPUs (Intel Xeon).", "a run of our DFT code that needed more memory, 9 runs (120 to 158 atoms): 1,107 to 24,652 s each on 16 vCPUs (AMD EPYC, Intel Xeon).", "rev-vdW-DF2 search for a saddle and its ends in our DFT code, with the learned potential PET-MAD choosing the steps (158 atoms): 4,975 s on 32 vCPUs (Intel Xeon).", "rev-vdW-DF2 relaxation of a slab in our DFT code (120 atoms): 125 s on 16 vCPUs (AMD EPYC).", "rev-vdW-DF2 single point on a slab in our DFT code, with a search for lower electronic states, 2 runs (120 to 158 atoms): 886 to 928 s each on 32 vCPUs (AMD EPYC).", "r²SCAN+rVV10 single point on a slab in our DFT code, with a search for lower electronic states, 2 runs (120 to 158 atoms): 899 to 1,014 s each on 16 vCPUs (Intel Xeon).", "optB88-vdW single point on a slab in our DFT code, with a search for lower electronic states, 2 runs (120 to 158 atoms): 157 to 219 s each on 16 vCPUs (AMD EPYC).", "RPBE single point on a slab in our DFT code, with a search for lower electronic states, 2 runs (120 to 158 atoms): 162 to 380 s each on 16 vCPUs (AMD EPYC, Intel Xeon).", "rev-vdW-DF2 single point on a slab in our DFT code, with a search for lower electronic states (120 atoms): 70 s on 16 vCPUs (AMD EPYC).", "searches for saddles and their ends with a learned potential, and not DFT (158 atoms): 30 s on one shared H100.", "rev-vdW-DF2 force constants of an adsorbate by finite differences in our DFT code, 7 runs (158 atoms): 1,203 to 2,046 s each on 32 vCPUs (AMD EPYC, Intel Xeon)."]}